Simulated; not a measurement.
{"formula": "Ca2Co(BO3)2", "space_group": "C2/m", "property": "relaxed structure and formation energy", "method": {"name": "r²SCAN+U (U = 2.3 eV on Co)", "program": "dft", "known_error": "On oxides and halides with a U in our tests, it missed measured formation enthalpies by 0.03 eV per atom and volumes by 1% on average. Its competing phases and elements may have used any of our builds. Put on one zero, their energies agreed within 0.13 meV per atom in nine of ten, but about one magnetic run in fifty ended in another state."}, "notes": ["A learned potential took the relaxation's first steps, and DFT finished it. No distortion of lower symmetry was looked for, except any that an order of spins or orbitals brings, so the crystal may be unstable against one.", "The hull is built from a list of measured and predicted phases of these elements, in the same method. Most of those were relaxed by a learned potential and then loosely by DFT, which in a few left the potential's cell as it was.", "The energies of the metals with a U, and of O₂, F₂ and Cl₂, each have a shift that is fitted to measured formation enthalpies.", "A label such as O1 counts that element's sites, in the structure's order.", "The formation energy is relative to fcc Ca, Co's fitted energy, α-rhombohedral B and O₂'s fitted energy.", "Our list of phases has no other structure of this formula, so none was compared.", "Its gap is called direct or indirect in the zone of the magnetic cell, which is twice as large as the crystal's primitive cell and folds its bands.", "In our tests on oxides, the gap in r²SCAN with a U missed measured ones by 0.5 eV on average, and was about as often too wide as too narrow.", "r²SCAN+U can choose the wrong magnetic order, or give one to a crystal that really has none."], "caution": "Some of these results are doubtful; see the notes after them.", "structure": {"cell": {"a": 8.651, "b": 5.053, "c": 5.929, "beta": 117.69}, "sites": [["Ca", "4i", 0.2029, 0, 0.6832], ["Co", "2a", 0, 0, 0], ["B", "4i", 0.4497, 0, 0.2422], ["O", "4i", 0.2727, 0, 0.1349], ["O", "8j", 0.0439, 0.2663, 0.2944]], "relaxed_in": "r²SCAN+U (U = 2.3 eV on Co)", "before_relaxation": {"source": "a calculated one from the Alexandria database", "space_group": "C2/m", "cell": {"a": 8.862, "b": 5.082, "c": 5.952, "beta": 117.98}, "sites": [["Ca", "4i", 0.205, 0, 0.6843], ["Co", "2a", 0, 0, 0], ["B", "4i", 0.4512, 0, 0.2409], ["O", "4i", 0.2775, 0, 0.1394], ["O", "8j", 0.0451, 0.2662, 0.2911]]}}, "values": {"formation_energy_eV_per_atom": -2.78, "energy_above_hull_meV_per_atom": 20, "band_gap_eV": 3.67, "gap_is_direct": false, "least_direct_gap_eV": 3.68, "density_g_per_cm3": 3.71, "volume_Å3_per_atom": 10.43, "magnetic_order": "antiferromagnetic", "kind_of_order_is_decided_in_this_method": true, "net_moment_μB_per_formula_unit": 0.0, "dimensions_of_bonding": 3, "is_polar": false, "nearest_neighbours_Å": {"B–O": 1.36, "Co–O": 2.09, "Ca–O": 2.44}, "neighbours": {"Ca": "9 O at 2.44 to 2.72 Å", "Co": "6 O (4 at 2.09 and 2 at 2.11 Å) [CoO₆ octahedron, angles 80 to 100°]", "B": "3 O (1 at 1.36 and 2 at 1.39 Å)", "O1": "1 B at 1.36 Å, 1 Co at 2.11 Å (B–O–Co 175°) and 3 Ca (1 at 2.46 and 2 at 2.72 Å)", "O2": "1 B at 1.39 Å, 1 Co at 2.09 Å (B–O–Co 120°) and 3 Ca (1 at 2.44, 1 at 2.46 and 1 at 2.58 Å)"}, "shortest_distances_of_other_pairs_Å": {"Ca–B": 2.83, "Ca–Co": 3.11, "Ca–Ca": 3.16}, "lowest_mixture_of_other_formulas": [{"formula": "Ca2B2O5", "space_group": "P2_12_12_1", "share_of_atoms": 0.818, "formation_energy_eV_per_atom": -3.148, "structure_is_from": "the Materials Project"}, {"formula": "CoO", "space_group": "P6_3mc", "share_of_atoms": 0.182, "formation_energy_eV_per_atom": -1.233, "structure_is_from": "the Materials Project"}], "energy_above_that_mixture_meV_per_atom": 20}, "notes_on_the_results": {"notes": ["Through its 9 O, Ca shares faces with 1 Ca and 1 Co, edges with 4 Ca, 3 Co and 3 B, and corners with 6 Ca and 3 B. Through its 6 O, Co shares faces with 2 Ca, edges with 6 Ca, and corners with 6 B. Through its 3 O, B shares edges with 3 Ca, and corners with 3 Ca and 3 Co.", "The CoO in the mixture lies 4 meV per atom below its usual form, which is in space group Fm-3m (COD 1533087).", "Occupations of the d shells' natural orbitals, out of 1 for each spin, with U = 2.3 eV on Co: Co, majority 1.00 × 3, 0.99 × 2 and minority 0.99 × 2, 0.12, 0.10, 0.04.", "The electrons with a U may settle in several states, and this is the lowest that a search found in this cell."]}, "run_times": {"relaxation_and_ground_state": ["The learned potential PET-OMat, first guess at the structure, which DFT may not use (11 atoms): 7 s on 4 vCPUs (AMD EPYC).", "r²SCAN+U single point, 14 runs: from 9 s (11 atoms, 84 k-points, light settings) to 23 s (22 atoms, 48 k-points, spin-polarised, light settings) on 4 vCPUs (AMD EPYC), summing to 3.8 min.", "r²SCAN+U single point, 5 runs (spin-polarised): from 9 s (22 atoms, 64 k-points, light settings) to 29 s (22 atoms, 192 k-points) on 16 vCPUs (AMD EPYC), summing to 72 s.", "r²SCAN+U search for the lowest filling of the orbitals, 2 runs (spin-polarised, light settings): 20 s (22 atoms, 18 k-points) and 44 s (11 atoms, 3×3×3 k-mesh) on 4 vCPUs (AMD EPYC).", "r²SCAN+U relaxation (11 atoms, 84 k-points, spin-polarised, 7 steps): 12 s on 16 vCPUs (AMD EPYC).", "r²SCAN+U single point with band energies, 2 runs (22 atoms, 192 k-points, spin-polarised): 33 s (bands at 61 k-points) and 43 s (bands at 145 k-points) on 16 vCPUs (AMD EPYC).", "Together these used 63 vCPU-minutes."]}}